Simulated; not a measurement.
{"formula": "Na2AgCaBr5", "space_group": "Cmc2_1", "property": "refractive index and optical absorption", "method": {"name": "r²SCAN+rVV10 by independent particles, moved to HSE06's gap, without excitons, local fields, phonons or spin–orbit coupling", "program": "dft", "known_error": "In our tests on 54 crystals with direct gaps over 1.2 eV, it missed the refractive index measured below the gap by 3% on average, while Abbe numbers were about a quarter too high, and absorption near the edge was often only half the measured."}, "notes": ["The onsets rest on HSE06's gap, which is too narrow in such halides, and leave out excitons, which lower a real edge and so take back part of that error. In our tests on five, that gap lay from 1.5 eV under the measured edge of absorption to 0.3 above it.", "The remaining notes are on the crystal's structure and ground state.", "r²SCAN+rVV10 puts Cu's and Ag's filled d levels too high, so such a compound's gap is typically 1 to 2 eV too narrow, and can close."], "caution": "The crystal's structure or ground state is in some doubt; see the notes after the results.", "values": {"refractive_index_at_long_wavelengths": 1.78, "electronic_permittivity": 3.16, "refractive_index_at_589_nm": 1.81, "refractive_index_at_589_nm_by_polarisation": {"along a": 1.8, "along b": 1.82, "along c": 1.82}, "birefringence_at_long_wavelengths": 0.013, "birefringence_at_589_nm": 0.014, "abbe_number": 31, "onset_of_direct_absorption_at_1_per_μm_eV": 4.27, "onset_above_band_gap_eV": 0.17, "onset_of_direct_absorption_at_10_per_μm_eV": 5.42, "direct_absorption_at_589_nm_per_μm": 0, "efficiency_of_an_ideal_solar_cell_0.5_μm_thick_by_direct_absorption_percent": 0.0}, "structure": {"cell": {"a": 4.168, "b": 17.702, "c": 14.175}, "sites": [["Na", "4a", 0, 0.0722, 0], ["Na", "4a", 0, 0.1012, 0.3018], ["Ag", "4a", 0, 0.4243, 0.2148], ["Ca", "4a", 0, 0.2411, 0.612], ["Br", "4a", 0, 0.0808, 0.5909], ["Br", "4a", 0, 0.2381, 0.9763], ["Br", "4a", 0, 0.2676, 0.254], ["Br", "4a", 0, 0.4006, 0.6473], ["Br", "4a", 0, 0.4953, 0.3785]], "relaxed_in": "r²SCAN+rVV10", "starting_structure": "a calculated one from the Alexandria database"}, "ground_state": {"method": "r²SCAN+rVV10", "program": "dft", "energy_above_hull_meV_per_atom": 47, "magnetic_order": "none"}, "notes_on_the_results": {"notes": ["Every transition is moved up by 0.82 eV, which makes the least direct gap 4.10 eV, as in HSE06. That is also its band gap.", "The transition across r²SCAN+rVV10's least direct gap, at Γ, is allowed: its Kane energy 2|p|²/m is 1.04 eV, as a mean over polarisations (3.1 along a, 0.00 along b and 0.00 along c).", "Some polarisation reaches 1 per μm at 4.12 eV, and at 4.64 eV all of them do, a spread of 0.52 eV. By axis, it is first reached at 4.12 eV along a, 4.64 eV along b and 4.42 eV along c.", "Up to 11 eV, the mean ε₂, smoothed by 0.1 eV, has a peak of 5.0 at 8.5 eV.", "The remaining notes are on the crystal's structure and ground state.", "The crystal's relaxation moved far from the starting structure."]}, "run_times": {"this_property": ["HSE06 single point with band energies (18 atoms, 12 k-points, bands at 3 k-points): 26 s on 16 vCPUs (Intel Xeon).", "r²SCAN+rVV10 single point with independent-particle optics (18 atoms, 40 k-points, 20-point k-mesh for the optics, 185 bands, k·p interpolation between the k-points): 2.2 min on 4 vCPUs (Intel Xeon).", "r²SCAN+rVV10 single point with independent-particle optics (18 atoms, 40 k-points, 1 k-point for the optics, 49 empty bands): 70 s on 4 vCPUs (Intel Xeon).", "Together these used 21 vCPU-minutes."]}}